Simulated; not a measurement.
{"formula": "Fe6NiRh", "space_group": "Cmmm", "property": "magnetic ground state among collinear orders", "method": {"name": "r²SCAN", "program": "dft", "known_error": "On metals of V to Ni other than oxides and halides in our tests, it told rightly whether a magnet has a net moment or is an antiferromagnet in 82 of 96, made strong magnets' net moments 14% too large on average, and gave moments to 13 of 22 that have no magnetic order. Its competing phases and elements may have used any of our builds. Put on one zero, their energies agreed within 0.13 meV per atom in nine of ten, but about one magnetic run in fifty ended in another state."}, "notes": ["The moments are spins alone, and a site's is that within a sphere whose radius is about 0.4 of its atom's shortest bond.", "A label such as Fe1 counts that element's sites, in the structure's order.", "Moments that are too large can reverse the polarisation's sign, as they do in iron.", "r²SCAN puts the magnetic metals Cr, Fe and Co too low in energy beside many of their compounds, so one that has been made can seem unstable, most of all where that element is among its competing phases.", "In our tests r²SCAN made most magnetic metals' net moments too large, a few by over half. A weak moment can be several times too large, and even a large one may not be real."], "caution": "Some of these results are doubtful; see the notes after them.", "values": {"magnetic_order": "ferromagnetic", "kind_of_order_is_decided_in_this_method": true, "net_moment_μB_per_formula_unit": 19.06, "magnetisation_T": 2.29, "site_moments_μB": {"Fe1": 3.08, "Fe2": 3.08, "Fe3": 2.74, "Ni": 1.1, "Rh": 0.99}, "spin_polarisation_at_fermi_level_percent": -39, "list_of_orders": [{"order": "parallel spins", "energy_meV_per_magnetic_atom": 0}, {"order": "spins opposed in none of the Fe2–Fe3 pairs at 2.48 Å, half of the Fe2–Ni pairs at 2.49 Å and half of the Fe1–Fe3 pairs at 2.50 Å (0.7 μB on Ni)", "energy_meV_per_magnetic_atom": 178}, {"order": "spins opposed in half of the Fe2–Fe3 pairs at 2.48 Å, none of the Fe2–Ni pairs at 2.49 Å and none of the Fe1–Fe3 pairs at 2.50 Å (0.7 μB on Ni)", "energy_meV_per_magnetic_atom": 185}, {"order": "spins opposed in all of the Fe2–Fe3 pairs at 2.48 Å and half of the Fe1–Fe3 pairs at 2.50 Å (no moment on Ni)", "energy_meV_per_magnetic_atom": 272}]}, "structure": {"cell": {"a": 5.74, "b": 8.237, "c": 4.107}, "sites": [["Fe", "4e", 0.25, 0.25, 0], ["Fe", "4h", 0.2449, 0, 0.5], ["Fe", "4j", 0, 0.2484, 0.5], ["Ni", "2a", 0, 0, 0], ["Rh", "2b", 0.5, 0, 0]], "relaxed_in": "r²SCAN", "starting_structure": "a calculated one from the Alexandria database"}, "ground_state": {"method": "r²SCAN", "program": "dft", "energy_above_hull_meV_per_atom": 26}, "notes_on_the_results": {"notes": ["By their coarse meshes of k-points, the list's energies can be several meV off.", "The polarisation is averaged over about 0.1 eV, and is negative since it favours the minority spin.", "This is the lowest state found from 26 collinear starts. The list's distances and energies, per Fe or Ni atom, are from rougher runs with fewer k-points, on the structure relaxed from parallel spins. With the two compared states relaxed and with the full k-points, the best other state lies 163 meV per Fe or Ni atom higher. The list leaves out further states, from +255 up.", "The ground state leaves out spin–orbit coupling, which is strong on Rh, and can change or remove the moments, and with them the order and any gap."]}}